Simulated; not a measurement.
{"formula": "Zn2GeSiAs4", "space_group": "I-4", "property": "Seebeck coefficient against doping and temperature", "of": {"carriers": "electrons"}, "method": {"name": "Boltzmann equation at a constant relaxation time, on HSE06's bands with spin–orbit coupling, as our own script fitted them to its levels and r²SCAN's", "program": "The DFT code and BoltzTraP2 26.3.1", "known_error": "In our tests on 16 doped crystals with gaps under 1 eV in r²SCAN, it missed 66 measured coefficients by 20 μV/K in the median, and nine in ten by under 70."}, "notes": ["BoltzTraP2 interpolated the bands from 419 k-points that symmetry leaves distinct, and misses further points near the edges by about 1 meV.", "Each mass is that of one parabolic band with as many electrons and the same conductivity or Seebeck coefficient.", "The values without an axis are for grains of all orientations side by side.", "While one sign of carrier conducts, the coefficient depends on how the relaxation time changes with energy, and not on its length. The second set of values has scattering in proportion to the density of states, which in doped crystals missed measurements by more, nearly always falling short, and sometimes had the wrong sign.", "Doping only moves the Fermi level in the static crystal's bands, which is crude at 10²¹ per cm³. Phonon drag and polarons are left out, and whether the crystal can be so doped or so heated isn't calculated."], "values": {"net_doping_per_cm3": [1e+18, 1e+19, 1e+20, 1e+21], "seebeck_coefficient_microvolt_per_K": {"300 K": [-351, -171, -73, -37], "600 K": [-473, -284, -142, -72], "900 K": [-565, -372, -206, -103]}, "seebeck_coefficient_with_scattering_by_density_of_states_microvolt_per_K": {"300 K": [-290, -114, -1, 1], "600 K": [-382, -190, -39, -2], "900 K": [-448, -254, -84, -9]}, "seebeck_coefficient_by_axis_microvolt_per_K": {"a": {"300 K": [-352, -172, -73, -38], "600 K": [-476, -286, -144, -75], "900 K": [-568, -375, -209, -106]}, "c": {"300 K": [-348, -167, -72, -33], "600 K": [-469, -279, -139, -66], "900 K": [-559, -365, -200, -95]}}, "conductivity_over_relaxation_time_1e18_per_ohm_m_s": {"300 K": [0.14, 1.4, 11, 67], "600 K": [0.12, 1.2, 10, 65], "900 K": [0.1, 0.99, 8.8, 61]}, "conductivity_over_relaxation_time_by_axis_1e18_per_ohm_m_s": {"a": {"300 K": [0.14, 1.3, 11, 69], "600 K": [0.12, 1.2, 10, 68], "900 K": [0.1, 1.0, 8.9, 64]}, "c": {"300 K": [0.15, 1.4, 11, 61], "600 K": [0.12, 1.2, 9.9, 59], "900 K": [0.1, 0.98, 8.6, 56]}}, "undoped_seebeck_coefficient_microvolt_per_K": {"900 K": -222}, "undoped_seebeck_coefficient_with_scattering_by_density_of_states_microvolt_per_K": {"900 K": -476}, "undoped_seebeck_coefficient_by_axis_microvolt_per_K": {"a": {"900 K": -237}, "c": {"900 K": -193}}, "undoped_conductivity_over_relaxation_time_1e18_per_ohm_m_s": {"900 K": 0.0016}, "undoped_conductivity_over_relaxation_time_by_axis_1e18_per_ohm_m_s": {"a": {"900 K": 0.0015}, "c": {"900 K": 0.0016}}, "undoped_carriers_of_each_sign_per_cm3": {"900 K": 9700000000000000.0}, "fermi_level_above_the_conduction_band_bottom_eV": {"300 K": [-0.04, 0.04, 0.18, 0.45], "600 K": [-0.14, -0.02, 0.15, 0.43], "900 K": [-0.29, -0.1, 0.1, 0.41]}, "conductivity_mass_in_electron_masses": {"300 K": [0.2, 0.21, 0.26, 0.42], "600 K": [0.23, 0.24, 0.28, 0.43], "900 K": [0.28, 0.28, 0.32, 0.46]}, "seebeck_mass_in_electron_masses": {"300 K": [0.33, 0.34, 0.54, 1.2], "600 K": [0.43, 0.45, 0.61, 1.2], "900 K": [0.58, 0.6, 0.73, 1.2]}, "highest_power_factor_over_relaxation_time_1e10_W_per_m_K2_s": {"300 K": 9.0, "600 K": 34, "900 K": 65}, "doping_at_that_power_factor_per_cm3": {"300 K": 1e+21, "600 K": 1e+21, "900 K": 1e+21}, "seebeck_coefficient_at_that_power_factor_microvolt_per_K": {"300 K": -37, "600 K": -72, "900 K": -103}, "with_a_coefficient_of_at_least_100_microvolt_per_K": {"highest_power_factor_over_relaxation_time_1e10_W_per_m_K2_s": {"300 K": 4.7, "600 K": 26}, "doping_at_that_power_factor_per_cm3": {"300 K": 4e+19, "600 K": 3e+20}, "seebeck_coefficient_at_that_power_factor_microvolt_per_K": {"300 K": -100, "600 K": -101}}, "gap_of_these_bands_eV": 1.34}, "structure": {"cell": {"a": 5.64, "c": 11.061}, "sites": [["Zn", "2a", 0, 0, 0], ["Zn", "2c", 0, 0.5, 0.25], ["Ge", "2b", 0, 0, 0.5], ["Si", "2d", 0, 0.5, 0.75], ["As", "8g", 0.243, 0.2559, 0.6276]], "relaxed_in": "r²SCAN", "starting_structure": "a calculated one from the Open Quantum Materials Database"}, "ground_state": {"method": "r²SCAN", "program": "dft", "energy_above_hull_meV_per_atom": 0, "magnetic_order": "none"}, "notes_on_the_results": {"notes": ["The bands are r²SCAN's, corrected by a fit to HSE06's own levels at 50 k-points. Near the edges the fit misses a point that is left out of it by about 2 meV, on average.", "The bands have a gap of 1.34 eV, against a gap of 0.92 eV in r²SCAN with spin–orbit coupling.", "Within 0.3 eV of their bottom, the conduction bands have minima at the zone-boundary point k = (0.5, 0.5, 0) (2 valleys), at Γ (one valley, 0.11 eV higher) and at the zone-boundary point k = (0, 0, 1) (one valley, 0.16 eV higher). Here k is in the reciprocal axes of the conventional cell. Valleys with a barrier of under 15 meV between them count as one.", "The undoped values hang on the gap, and the coefficient above all on the assumption that electrons and holes have the same relaxation time. At 900 K they hold only for a perfect crystal, since a real one's defects can outnumber so few carriers. At 300 and 600 K the gap is too wide for the sums to give them.", "The highest power factor is sought among the dopings of 10¹⁷ to 10²¹ per cm³ that give the coefficient the carriers' own sign, and leave the Fermi level within 0.5 eV of the gap. At 300, 600 and 900 K it is still rising at one of those limits. At 300 and 600 K its coefficient is under 100 μV/K in size, so the carriers' own conduction of heat would leave a poor thermoelectric.", "The remaining notes are on the crystal's structure and ground state.", "At its size, the gap in r²SCAN is typically 20 to 40% too narrow, by our tests, and can be under half the real one."]}, "run_times": {"this_property": ["r²SCAN+SOC single point with band energies, 7 runs (8 atoms, 4×4×4 k-mesh): from 12 s (bands at 17 k-points) to 33 s (bands at 76 k-points) on 16 vCPUs (AMD EPYC), summing to 3.0 min.", "r²SCAN+SOC single point with band energies, 2 runs (8 atoms, 4×4×4 k-mesh): 19 s (bands at 3 k-points) and 26 s (bands at 6 k-points) on 4 vCPUs (AMD EPYC).", "Gaussian-process model of a hybrid's correction to the bands, 4 runs: 2 to 3 s each on 4 vCPUs (AMD EPYC), summing to 9 s.", "HSE06+SOC single point with band energies, 3 runs (8 atoms, 3×3×3 k-mesh, light settings): from 2.1 min (bands at 13 k-points) to 3.3 min (bands at 18 k-points) on 16 vCPUs (AMD EPYC), summing to 7.8 min.", "BoltzTraP2, band interpolation and Boltzmann transport (8 atoms, 14 bands, 419 irreducible k-points): 22 s on 4 vCPUs (AMD EPYC).", "BoltzTraP2, band interpolation and search for valleys (8 atoms, 14 bands, 419 irreducible k-points): 22 s on 4 vCPUs (AMD EPYC).", "Together these used 3.0 vCPU-hours."]}}